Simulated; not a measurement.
{"formula": "YCuO2", "space_group": "R-3m", "property": "lattice thermal conductivity", "of": {"temperature_K": 300}, "method": {"name": "the phonons' Boltzmann equation with three-phonon, four-phonon and isotope scattering, and wave-like tunnelling between branches, on forces from r²SCAN", "program": "The DFT code, phono3py 4.13 and FourPhonon 1.3, with our own scripts for the force constants", "known_error": "In our test of r²SCAN near 300 K on 44 crystals that are bonded in three dimensions, it lay typically 13% above single crystals' measured values and 50% above polycrystals', and one in ten was off by a factor of 2."}, "notes": ["The crystal is taken as perfectly ordered, and any mixing of its elements on one kind of site, as in a solid solution, would usually lower the conductivity, and greatly if their masses differ widely.", "The conductivity is a mean over directions, for the perfect lattice as it is at 0 K, whether or not that survives to this temperature.", "The force constants were fitted to the forces in 108 randomly displaced supercells, with Born charges found by perturbation theory with r²SCAN.", "The strongest bonds set the cubic forces' share, which says little of a loosely held atom.", "The carriers' medians are weighted by the heat that each mode carries, and that of the free path needn't be the product of the other two. These medians follow whichever modes still carry the heat, so more scattering can raise them.", "Branches are counted from the lowest at each wavevector.", "The phonons' mesh has 3,249 wavevectors, and a listed mode's share of the heat is that of all its equivalent wavevectors together. The modes nearest Γ also stand for the longer waves that the mesh misses, so their shares, and those of the lowest frequencies, depend on the mesh.", "The grains' walls are taken to scatter every phonon.", "Wavevectors q are in the reciprocal axes of the conventional cell.", "The remaining notes are on the crystal's structure and ground state.", "r²SCAN binds monovalent Cu in oxides too weakly against divalent Cu and the metal, by about 0.1 eV for each Cu atom in our test against measurement. So it makes Cu₂O unstable against CuO and Cu, though the real one is stable.", "r²SCAN puts Cu's and Ag's filled d levels too high, so such a compound's gap is typically 0.8 to 1.5 eV too narrow, and can close."], "structure": {"cell": {"a": 3.533, "c": 17}, "sites": [["Y", "3a", 0, 0, 0], ["Cu", "3b", 0, 0, 0.5], ["O", "6c", 0, 0, 0.3936]], "relaxed_in": "r²SCAN", "starting_structure": "a calculated one from the Materials Project"}, "values": {"conductivity_W_per_m_K": 20, "conductivity_by_axis_W_per_m_K": {"a": 18, "b": 18, "c": 25}, "isotopically_pure_conductivity_W_per_m_K": 21, "conductivity_in_100_nm_grains_W_per_m_K": 9.8, "lattice_thermal_diffusivity_mm2_per_s": 9.3, "isochoric_heat_capacity_MJ_per_m3_K": 2.2, "heat_carriers": {"median_free_path_nm": 140, "median_speed_km_per_s": 3.3, "median_lifetime_ps": 39, "percent_of_heat_capacity_that_carries_half_the_heat": 1.0}, "frequency_below_which_heat_is_carried_cm-1": {"50%": 55, "90%": 145}, "percent_of_heat_by_frequency_cm-1": {"0 to 20": 6, "20 to 40": 16, "40 to 60": 36, "60 to 80": 19, "80 to 100": 7, "100 to 120": 3, "120 to 140": 2, "140 to 160": 3, "160 to 180": 2, "180 to 200": 2, "over 200": 4}, "percent_of_heat_by_branch": {"1": 34, "2": 33, "3": 20, "4": 5, "5": 5, "6": 1, "7 to 12": 2}, "modes_that_carry_the_most_heat": [{"branch": 2, "at": "q = (1/19, 0, 0)", "equivalent_wavevectors": 6, "frequency_cm-1": 20, "speed_km_per_s": 3.4, "lifetime_ps": 330, "percent_of_heat": 3.9}, {"branch": 3, "at": "q = (1/19, 0, 1/3)", "equivalent_wavevectors": 6, "frequency_cm-1": 54, "speed_km_per_s": 6.7, "lifetime_ps": 66, "percent_of_heat": 3.0}, {"branch": 2, "at": "q = (1/19, 1/19, 1/3)", "equivalent_wavevectors": 12, "frequency_cm-1": 41, "speed_km_per_s": 4.0, "lifetime_ps": 120, "percent_of_heat": 3.0}, {"branch": 3, "at": "q = (0, 1/19, 1/3)", "equivalent_wavevectors": 6, "frequency_cm-1": 54, "speed_km_per_s": 6.6, "lifetime_ps": 58, "percent_of_heat": 2.5}, {"branch": 3, "at": "q = (1/19, 0, 0)", "equivalent_wavevectors": 6, "frequency_cm-1": 35, "speed_km_per_s": 5.8, "lifetime_ps": 66, "percent_of_heat": 2.2}, {"branch": 2, "at": "q = (1/19, 0, 1/3)", "equivalent_wavevectors": 6, "frequency_cm-1": 31, "speed_km_per_s": 4.0, "lifetime_ps": 130, "percent_of_heat": 2.0}, {"branch": 2, "at": "q = (0, 1/19, 1/3)", "equivalent_wavevectors": 6, "frequency_cm-1": 32, "speed_km_per_s": 3.9, "lifetime_ps": 130, "percent_of_heat": 1.9}, {"branch": 1, "at": "q = (0, 1/19, 1/3)", "equivalent_wavevectors": 6, "frequency_cm-1": 23, "speed_km_per_s": 3.1, "lifetime_ps": 200, "percent_of_heat": 1.9}], "heat_capacity_weighted_anharmonic_linewidth_percent_of_frequency": 1.8, "cubic_forces_at_classical_thermal_displacements_percent_of_harmonic": 19, "four_phonon_percent_of_heat_carrying_phonons_scattering": 14, "tunnelling_percent_of_conductivity": 0}, "ground_state": {"method": "r²SCAN", "program": "dft", "energy_above_hull_meV_per_atom": 21, "magnetic_order": "none"}, "notes_on_the_results": {"notes": ["The conductivity would be 19% higher without four-phonon scattering, and 1% lower in the relaxation-time approximation.", "Our own correction for the longest sound waves, which phono3py's mesh samples poorly, gives 10% of the conductivity.", "A separate calculation of its harmonic spectrum, by frozen waves, found no imaginary mode at its own wavevectors."]}, "run_times": {"this_property": ["Drawing of randomly displaced supercells: 1 s on 4 vCPUs (AMD EPYC).", "r²SCAN single point, 112 runs: from 3 s (16 atoms, 2×2×2 k-mesh) to 32 s (32 atoms, 18 k-points) on 4 vCPUs, summing to 18 min.", "r²SCAN DFPT permittivity and Born charges with their ground state (4 atoms, 256 k-points, 256-point k-mesh for the density and further k-points of its own for the field's response): 34 s on 4 vCPUs (AMD EPYC 7R43).", "phono3py and FourPhonon, phonon Boltzmann transport with three-phonon scattering and randomly sampled four-phonon processes, after a fit of force constants to given forces (4 atoms, 3,249 three-phonon q-points): 2.5 min on 16 vCPUs (AMD EPYC).", "Together these used 1.9 vCPU-hours."]}}